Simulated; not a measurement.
{"formula": "EuCuScSeS2", "space_group": "Cmcm", "property": "band gap", "method": {"name": "HSE06, without phonons or spin–orbit coupling", "program": "our DFT code", "known_error": "In our tests on three rock-salt chalcogenides of divalent europium, HSE06's gap was 1 to 1.5 eV narrower than the measured one, and we have no test on its other compounds."}, "notes": ["The least direct gap is taken within one spin.", "With divalent europium this gap depends on the code: VASP's is usually about 0.3 eV narrower than our DFT code's.", "HSE06 with spin–orbit coupling isn't set up here for magnets.", "Coordinates of k are in the reciprocal axes of the conventional cell.", "The remaining notes are on the crystal's structure and ground state.", "r²SCAN can make the volume of a compound of divalent Eu 5% too small.", "r²SCAN puts europium's filled 4f states too high, so the real gap may be much wider than r²SCAN's.", "r²SCAN can choose the wrong magnetic order, or give one to a crystal that really has none."], "caution": "The crystal's structure or ground state is in some doubt; see the notes after the results.", "structure": {"cell": {"a": 3.843, "b": 12.97, "c": 10.007}, "sites": [["Eu", "4c", 0, 0.2352, 0.25], ["Cu", "4c", 0, 0.5278, 0.25], ["Sc", "4a", 0, 0, 0], ["Se", "4c", 0, 0.9145, 0.25], ["S", "8f", 0, 0.3703, 0.5641]], "relaxed_in": "r²SCAN", "starting_structure": "a calculated one from the Open Quantum Materials Database"}, "values": {"band_gap_eV": 1.25, "gap_type": "indirect", "valence_top_at": "Γ", "conduction_bottom_at": "zone-boundary point k = (0, 1, 0)", "least_direct_gap_eV": 1.28, "least_direct_gap_at": "zone-boundary point k = (0, 1, 0)", "band_gap_with_spin_orbit_eV": null}, "ground_state": {"method": "r²SCAN", "program": "our DFT code", "energy_above_hull_meV_per_atom": 22, "band_gap_eV": 0.12, "magnetic_order": "ferromagnetic", "kind_of_order_is_decided_in_this_method": false}, "notes_on_the_results": {"notes": ["Both edges belong to the majority spin.", "The remaining notes are on the crystal's structure and ground state.", "The magnetic order is undecided, since the lowest states are too close to rank with confidence."]}, "run_times": {"this_property": ["Our DFT code, HSE06 single point with band energies (12 atoms, 24 k-points, bands at 5 k-points, spin-polarised): 29 s on 16 vCPUs (Intel Xeon)."]}}